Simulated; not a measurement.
{"formula": "Ac2HgF8", "space_group": "C2/m", "property": "spin–orbit splittings at the band edges", "method": {"name": "r²SCAN with spin–orbit coupling", "program": "dft", "known_error": "In our tests on 11 semiconductors with no atom heavier than tellurium, r²SCAN's split-off energies were typically 5% under the measured ones (in Carrier and Wei, arXiv:cond-mat/0403409), while its gaps are usually too narrow, and its spin splittings have had only one test against measurement (Sakano et al., arXiv:1205.3005)."}, "notes": ["The bands, and so the gap, were made self-consistent with spin–orbit coupling, with no atom moved.", "The crystal has an inversion, which with time reversal keeps every level twofold, so no band's spins are split.", "Coordinates of k are in the reciprocal axes of the conventional cell.", "The remaining notes are on the crystal's structure and ground state.", "The gap of a halide in r²SCAN is typically 25 to 35% too narrow, by our tests.", "With spin–orbit coupling a gap in r²SCAN is usually too narrow, so it needn't be nearer the real one than the gap without."], "values": {"r²SCAN_gap_without_the_coupling_eV": 4.05, "r²SCAN_gap_with_the_coupling_eV": 3.93, "valence_top_at": "zone-boundary point k = (0.5, 0.5, −0.5)", "conduction_bottom_at": "Γ", "valence_spin_splitting_meV": 0, "valence_spin_splitting_coefficient_α_eV_Å": 0, "conduction_spin_splitting_meV": 0, "conduction_spin_splitting_coefficient_α_eV_Å": 0}, "structure": {"cell": {"a": 14.52, "b": 4.233, "c": 5.654, "beta": 112.35}, "sites": [["Hg", "2a", 0, 0, 0], ["Ac", "4i", 0.3353, 0, 0.3367], ["F", "4i", 0.0974, 0, 0.7885], ["F", "4i", 0.1645, 0, 0.3848], ["F", "4i", 0.2848, 0, 0.8676], ["F", "4i", 0.4872, 0, 0.7365]], "relaxed_in": "r²SCAN", "starting_structure": "a calculated one from the Alexandria database"}, "ground_state": {"method": "r²SCAN", "program": "dft", "energy_above_hull_meV_per_atom": 37, "magnetic_order": "none"}, "notes_on_the_results": {"notes": ["Without the coupling, neither edge is a threefold level that lies clear of the other bands, so no split-off energy is given."]}, "run_times": {"this_property": ["r²SCAN+SOC single point with band energies (11 atoms, 64 k-points, with a search for the band edges over many further k-points): 3.5 min on 16 vCPUs (Intel Xeon)."]}}